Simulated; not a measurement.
{"formula": "Sc2MnAg", "space_group": "P4/mmm", "property": "electric field gradients and quadrupole couplings", "method": {"name": "r²SCAN", "program": "dft", "known_error": "In our tests on 74 crystals, none a known magnet or with a U, 83 quadrupole couplings lay typically 10% from the measured ones, but small ones can be far off, and in four salts with nearly degenerate d orbitals Fe's Mössbauer splittings were mostly 1.6 to 3 times too large."}, "notes": ["The gradients are for atoms at rest. Vzz is the tensor's principal value of largest size. A coupling is the size of eQVzz/h, for the isotope's tabulated quadrupole moment Q (Stone, IAEA, INDC(NDS)-0833, 2021).", "The gradients are those of the magnetic state, whose order, uneven filling of the orbitals or slight distortion can give a site a gradient or an asymmetry that the structure's symmetry forbids. Where it makes a site's atoms differ, the largest is given. An NQR line leaves out the hyperfine field of that order, which would split it.", "The remaining notes are on the crystal's structure and ground state.", "r²SCAN can give a metal moments that are too large, or that the real one lacks, and can choose the wrong order."], "caution": "Some of these results are doubtful; see the notes after them.", "values": {"sites": {"Sc": {"Vzz_1e21_V_per_m2": 0.57, "asymmetry": 0.0, "Vzz_axis": "along c (towards a neighbouring Sc)", "isotope": "45Sc", "quadrupole_coupling_size_MHz": 3.03, "highest_NQR_line_MHz": 0.649}, "Mn": {"Vzz_1e21_V_per_m2": 2.56, "asymmetry": 0.0, "isotope": "55Mn", "quadrupole_coupling_size_MHz": 20.5, "highest_NQR_line_MHz": 6.14}, "Ag": {"Vzz_1e21_V_per_m2": -6.29, "asymmetry": 0.0}}}, "structure": {"cell": {"a": 3.451, "c": 6.593}, "sites": [["Sc", "2g", 0, 0, 0.2426], ["Mn", "1c", 0.5, 0.5, 0], ["Ag", "1d", 0.5, 0.5, 0.5]], "relaxed_in": "r²SCAN", "starting_structure": "a calculated one from the Alexandria database"}, "ground_state": {"method": "r²SCAN", "program": "dft", "energy_above_hull_meV_per_atom": 34, "magnetic_order": "ferromagnetic"}, "notes_on_the_results": {"notes": ["At Mn and Ag, a coarser mesh of k-points may change the gradient by up to a quarter, or by 0.04 × 10²¹ V/m² where it is small.", "The remaining notes are on the crystal's structure and ground state.", "The crystal's relaxation moved far from the starting structure."]}, "run_times": {"this_property": ["r²SCAN single point with electric field gradients, 2 runs (4 atoms, spin-polarised): 33 s (5,054 k-points) and 70 s (12,288 k-points) on 16 vCPUs."]}}